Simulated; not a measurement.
{"step": "MoCp2Cl2* + Zn* → MoCp2Cl* + ZnCl*", "abbreviations": {"Cp": "cyclopentadienyl, C5H5"}, "face": "Mo(110)", "about": "Part of a network of reactions for the thermal atomic layer deposition of Mo on itself. The slab was cut from the crystal at rev-vdW-DF2's lattice (a = 3.149 Å), and is 6.7 Å thick, with its lowest 50% of atoms held. In rev-vdW-DF2's tests of this slab with Cl, CO and an adatom, a finer k-mesh than the energies' moved an energy of adsorption by up to 0.03 eV (1.5%), a wider cell (where the site was the same) by 0.02 eV (0.8%), and more held layers by 0.02 eV (0.9%), where the percentages are of those energies' mean size. ", "method": "Plane-wave PAW DFT in our DFT code. rev-vdW-DF2 made the structures and vibrations, from starts that learned potentials proposed, and r²SCAN+rVV10, optB88-vdW and RPBE are single points on those structures. optB88-vdW is close kin to rev-vdW-DF2, so their agreement shows little, and RPBE has no dispersion, so it binds large fragments too weakly. A star marks what is adsorbed. Each fragment is alone in its cell on a clean face, where a film that grows is crowded and rough. Energies are electronic, with no zero-point energy unless they say so. The slab is Mo100, with its lowest 50 atoms held, in a cell of 1.75 nm² by 27.5 Å, with a dipole correction. Its k-mesh is 2×2 shifted for structures and 3×3 for energies, which are extrapolated from a Gaussian smearing of 0.2 eV. Each energy had a search for lower electronic states. rev-vdW-DF2's also tested for a magnet, and the other methods have spin only where it found one. Wavenumbers are with the slab held still, so by the reduced mass the stretch of a bond to one of its atoms is too low, by up to about half where that atom is much the lighter. Reactants and products are each at their lowest found, and apart, from runs that aren't among those timed here. For a metal complex that any cycle doses, a whole silane, H2, O2, O3 and N2O, that is only among the forms in which it lands from the gas. Atoms count as bonded within 1.22 times the sum of their covalent radii plus 0.1 Å, and hollows of different stacking aren't told apart.", "search": "The learned potential PET-MAD began 36 scans and 80 guesses with the bonds half made, and refined the lowest, which it also tried at 24 other places. Another learned potential climbed from 32 copies of the lowest tops. A second search began from a low pose of MoCp2Cl2* that DFT had relaxed. DFT tried 3 of the lowest paths, and a lower one may exist. Moves between sites and conformers are taken to be faster than the step. One calculator jumped between all these structures, which is the likely cause of any warning on its trajectory's energy.", "known_errors": ["Against 15 barriers of small molecules on Ru, Rh, Ir and NiAl, derived from measurements (three are those of functionals that match molecular beams, one of them RPBE), the mean absolute error was 0.41 eV (46% of the mean size) in rev-vdW-DF2, 0.50 (55%) in r²SCAN+rVV10, 0.35 (39%) in optB88-vdW and 0.16 (18%) in RPBE. On average rev-vdW-DF2 put the 7 from the gas 0.56 eV (77%) too low, the 5 splittings on the surface 0.29 eV (31%) too low and the 3 recombinations 0.28 eV (22%) too high. In rev-vdW-DF2, 29 differences between them of over 0.2 eV (0.87 on average) were 58% off, and 86% had the right sign. So rev-vdW-DF2 missed our pass mark (0.2 eV and 25%, with differences under 50% off and 85% right in sign). RPBE met it. Trends between faces are barely tested. No measured case had a halogen, a precursor or a large ligand, or was on Mo or a silicide.", "In all 26 whole reactions that were checked against tabulated enthalpies (of metal halides, carbonyls and RuO₄), all four methods put the way from the gaseous precursor to the film too far uphill, by a mean 1.6 to 1.9 eV a molecule (47% to 57% of the mean size). Their spread doesn't show this error, and how it's shared among the steps is unknown.", "A random 162 steps were searched again on PET-MAD alone, about three times as hard and from another seed. In rev-vdW-DF2 its top was over 0.1 eV lower (about 14% of a typical barrier) in 24, and that much higher in 11. Only 10 of the lower ones were converged saddles that lead to the products, and those were at most 0.5 eV lower.", "As a test of the program alone, VASP made r²SCAN+rVV10 single points on the same structures for 1099 steps of smaller fragments without spin. Its barriers differed from our DFT code's by a mean 0.004 eV (0.6% of their mean size), and by at most 0.03."], "outcome": "The top is a saddle that was converged on DFT's forces, with a negative curvature along its mode. DFT relaxations from its two sides gave the structures before and after it. Those could stop at 0.05 eV/Å, so either may be a shelf and no true minimum. It's the highest point of a path of several stages, not all of which DFT followed.", "reaction_energy_eV": {"rev-vdW-DF2": -2.65, "r²SCAN+rVV10": -2.82, "optB88-vdW": -2.51, "RPBE": -2.03, "range": "0.79 eV, 32% of their mean size (0.31 eV without RPBE)", "signs": "agree"}, "in_rev-vdW-DF2": {"apart": {"MoCp2Cl2*": "Mo to 1 Mo; C to 2 Mo (×2); C to 1 Mo (×3); H to 1 Mo; Cl to 2 Mo; Cl to 1 Mo", "Zn*": "Zn to 4 Mo", "MoCp2Cl*": "Mo to 4 Mo; C to 2 Mo (×6); C to 1 Mo (×4); Cl to 3 Mo", "ZnCl*": "Zn to 3 Mo; Cl to 1 Mo"}, "along_the_path": {"before": {"eV_against_the_top_on_the_structures_mesh": -0.57, "parting_Mo1–Cl23_Å": 2.86, "forming_Cl23–Zn24_Å": 4.98, "bonded": "C to 1 Mo (×3); C to 2 Mo; H to 1 Mo (×2); C to 3 Mo; Cl to 1 Mo; Cl to 2 Mo; Zn to 4 Mo"}, "top": {"eV_against_the_top_on_the_structures_mesh": 0.0, "parting_Mo1–Cl23_Å": 2.44, "forming_Cl23–Zn24_Å": 4.08, "bonded": "C to 1 Mo (×2); C to 3 Mo; C to 2 Mo (×2); Zn to 4 Mo"}, "after": {"eV_against_the_top_on_the_structures_mesh": -0.63, "parting_Mo1–Cl23_Å": 4.42, "forming_Cl23–Zn24_Å": 2.17, "bonded": "C to 1 Mo (×2); C to 3 Mo (×2); C to 2 Mo; Zn to 3 Mo"}}, "at_the_top": {"bonds_to_the_slab_Å": {"C2–Mo(s)": [2.34], "C4–Mo(s)": [2.36, 2.58, 2.68], "C6–Mo(s)": [2.2], "C8–Mo(s)": [2.37, 2.52], "C10–Mo(s)": [2.32, 2.59], "Zn24–Mo(s)": [2.63, 2.63, 2.91, 3.04]}, "own_bonds_Å": {"Mo1–C2": 2.21, "C2–C4": 1.52, "Mo1–C6": 2.63, "C4–C6": 1.49, "Mo1–C8": 2.47, "C6–C8": 1.48, "Mo1–C10": 2.18, "C2–C10": 1.51, "C8–C10": 1.51, "Mo1–C12": 2.36, "Mo1–C14": 2.39, "C12–C14": 1.41, "Mo1–C16": 2.32, "C14–C16": 1.43, "Mo1–C18": 2.26, "C16–C18": 1.43, "Mo1–C20": 2.26, "C12–C20": 1.43, "C18–C20": 1.44, "Mo1–Cl22": 2.42, "Mo1–Cl23": 2.44}, "bader_charge_e": -1.16, "bader_charges_e": {"Mo1": 1.52, "C2": -0.33, "C4": -0.3, "C6": -0.24, "C8": -0.37, "C10": -0.45, "C12": -0.09, "C14": -0.08, "C16": -0.12, "C18": -0.14, "C20": -0.15, "Cl22": -0.56, "Cl23": -0.6, "Zn24": -0.04}, "work_function_eV": {"clean": 4.84, "with_it": 4.39}, "d_band_centre_of_the_bonded_atoms_when_clean_eV": -0.2, "largest_move_of_a_slab_atom_Å": 0.14, "wavenumbers_cm-1": "49i 28 35 48 58 61 73 96 110 121 134 148 150 165 190 232 267 275 305 338 339 356 368 408 463 499 575 582 649 667 689 713 739 786 802 810 816 824 838 859 874 875 897 919 923 943 956 990 1000 1046 1062 1107 1109 1138 1150 1201 1232 1247 1337 1360 1409 1425 2791 2891 2893 2987 3107 3139 3146 3157 3163 3176", "structure_Å": "Mo1 0.00 0.00 4.13; C2 -0.85 1.07 2.39; H3 -1.90 1.38 2.52; C4 0.30 1.97 1.97; H5 0.31 3.00 2.39; C6 1.47 1.11 2.25; H7 2.42 1.40 2.69; C8 1.07 -0.28 1.92; H9 1.69 -1.15 2.26; C10 -0.43 -0.33 2.02; H11 -1.02 -1.24 2.26; C12 0.67 -0.03 6.40; H13 0.83 -0.98 6.89; C14 -0.55 0.68 6.36; H15 -1.48 0.36 6.81; C16 -0.39 1.82 5.51; H17 -1.16 2.56 5.29; C18 0.96 1.83 5.05; H19 1.42 2.61 4.46; C20 1.61 0.66 5.57; H21 2.65 0.36 5.41; Cl22 -2.25 -0.83 4.43; Cl23 0.73 -2.33 4.22; Zn24 4.16 -2.82 2.07; Mo(s) -1.45 1.11 0.13; Mo(s) 1.38 1.14 0.05; Mo(s) 0.39 3.69 0.04; Mo(s) 2.30 -1.47 0.07; Mo(s) -0.49 -1.45 -0.01; Mo(s) 3.12 -4.06 -0.01; Mo(s) 5.87 -4.02 0.04; Mo(s) 4.98 -1.42 0.00"}}, "notes": ["MoCp2Cl2* is taken as it lands from the gas, with no full bond from its Mo to the slab. A form with one may be much lower, and may be the one in which it lands on another face.", "Whatever has over nine atoms other than H is in a wider cell than the rest. Each energy is taken against its own cell's clean slab."], "doubts": ["Some of these results are doubtful; see the notes after them."], "notes_on_the_results": {"doubts": ["MoCp2Cl* has a ring that lies on the slab, and holds its Mo by only one carbon, so it's well on the way to splitting."]}, "run_times": ["a search for a fragment's poses with the learned potential PET-MAD (123 atoms): 696 s on 16 vCPUs (AMD EPYC).", "a search for a step's saddles with the learned potential PET-MAD, 2 runs (124 atoms): 3,716 to 4,759 s each on 16 vCPUs (AMD EPYC, Intel Xeon).", "rev-vdW-DF2 search for a saddle and its ends in our DFT code, with the learned potential PET-MAD choosing the steps, 2 runs (124 atoms): 9,203 to 24,462 s each on 16 vCPUs (AMD EPYC).", "rev-vdW-DF2 relaxation of a slab in our DFT code (100 atoms): 112 s on 16 vCPUs (AMD EPYC).", "rev-vdW-DF2 single point on a slab in our DFT code, with a search for lower electronic states, 2 runs (100 atoms): 46 to 698 s each on 16 vCPUs (AMD EPYC).", "r²SCAN+rVV10 single point on a slab in our DFT code, with a search for lower electronic states, 2 runs (100 to 124 atoms): 342 to 383 s each on 16 vCPUs (AMD EPYC).", "optB88-vdW single point on a slab in our DFT code, with a search for lower electronic states, 2 runs (100 to 124 atoms): 82 to 147 s each on 16 vCPUs (AMD EPYC).", "RPBE single point on a slab in our DFT code, with a search for lower electronic states, 2 runs (100 to 124 atoms): 78 to 172 s each on 16 vCPUs (AMD EPYC, Intel Xeon).", "searches for saddles and their ends with a learned potential, and not DFT (124 atoms): 25 s on one shared H100.", "rev-vdW-DF2 relaxation of a held top in our DFT code, with the learned potential PET-MAD choosing the steps (124 atoms): 436 s on 16 vCPUs (AMD EPYC).", "a run of our DFT code that needed more memory (124 atoms): 232 s on 16 vCPUs (AMD EPYC).", "rev-vdW-DF2 single point on a slab in our DFT code, with a search for lower electronic states (124 atoms): 341 s on 32 vCPUs (AMD EPYC).", "rev-vdW-DF2 force constants of an adsorbate by finite differences in our DFT code, 4 runs (124 atoms): 1,294 to 2,849 s each on 16 vCPUs (AMD EPYC, Intel Xeon)."]}